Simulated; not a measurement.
{"material": "amorphous Sr₀.₆Ta₀.₄O₁.₆ on 4H-SiC", "family": "amorphous insulators on GaN and silicon carbide", "design": {"channel": "4H-SiC", "host": "Sr", "guest": "Ta", "share": 0.4, "nitrogen": 0}, "what": "one periodic stack of amorphous Sr₀.₆Ta₀.₄O₁.₆ and 4H-SiC(0001), with two interfaces", "formula": "Sr21Ta14C120H24O68Si120", "method": "Quenched from the melt with the learned potential PET-MAD, and partly relaxed in r²SCAN with the channel's inner planes held. The barriers use this stack's line-up, HSE06 edges for the channel, and dielectric-dependent PBE0 edges for the vibrating glass. The channel is two mirrored halves, whose backs are capped with hydrogen and face each other across a gap.", "check_against_measurements": {"summary": "Barriers for holes were compared with 18 photoemission values from three groups, mostly of simple oxides on GaN. A change of insulator within one group's values was 0.63 eV off, against 1.03 eV for predicting no change, but among the metal oxides alone it was hardly better than predicting no change. Barriers for electrons failed the same check (1.6 eV off, no better than no change), and oxynitrides, the interface's own dipole and the other properties are unchecked.", "properties": {"barrier for holes": {"bar": "missed, with an error in a change of 0.63 eV, where 0.5 was allowed and predicting no change gives 1.03", "least_change_taken_as_resolved": "0.65 eV"}}, "failed": {"barrier for electrons": "an error in a change of 1.63 eV, against a bar of 0.50 and 1.60 for predicting no change"}}, "known_limit": "Against 12 measured cases on GaN and SiC, ten of this method's conduction edges were within about 0.8 eV, as often high as low. MgO's was about 3 eV too low, and that of an oxide of Al and Ti 1.5 eV too high. So a change in the barrier for electrons between insulators was no better than predicting none.", "caveats": ["By our own rule, a cell is partly crystallised if its cations' strongest Bragg peak is over half a perfect crystal's. Glassy ones have 0.15 to 0.4 of it, and some lie between.", "The hybrid's gaps of these glasses can miss those of real films by about 2 eV either way. Silica's is 9.9 eV against a measured 8.9 (Afanas'ev and Stesmans, 2000), and MgO's barriers on GaN are 2.3 eV for holes and 0.1 for electrons, against a measured 1.2 and 2.8 (Supardan and colleagues, 2019)."], "quench_ps": 13.8, "partly_crystallised": false, "strongest_bragg_peak_of_the_cations": 0.254, "barriers_ev": {"electrons": -0.747, "holes": 3.772}, "r2scan_gap_at_one_k_point_ev": 1.451, "largest_force_left_ev_angstrom": 0.028, "structure_from_learned_potential": {"lattice_angstrom": [[9.228, 5.328, 0.0], [-9.228, 5.328, 0.0], [0.0, 0.0, 47.748]], "sites_fractional": [["Si", 0.0019, 0.5014, 0.5777], ["Si", 0.1685, 0.8406, 0.5754], ["Si", 0.0032, 0.0036, 0.5751], ["Si", 0.1692, 0.3362, 0.5746], ["Si", 0.3381, 0.6631, 0.576], ["Si", 0.3341, 0.1696, 0.5727], ["Si", 0.5099, 0.5007, 0.5738], ["Si", 0.6704, 0.8352, 0.5748], ["Si", 0.4972, 0.9998, 0.571], ["Si", 0.664, 0.3296, 0.5741], ["Si", 0.837, 0.6754, 0.5746], ["Si", 0.8348, 0.1672, 0.5727], ["C", 0.1696, 0.6693, 0.5633], ["C", 0.3323, 0.0018, 0.5596], ["C", 0.166, 0.1679, 0.5606], ["C", 0.3384, 0.4997, 0.5609], ["C", 0.5023, 0.8328, 0.5613], ["C", 0.5019, 0.332, 0.5598], ["C", 0.6711, 0.6718, 0.5605], ["C", 0.8361, 0.0012, 0.5612], ["C", 0.6683, 0.1667, 0.5598], ["C", 0.8336, 0.5026, 0.563], ["C", 0.0027, 0.8379, 0.5609], ["C", 0.0006, 0.3358, 0.5614], ["Si", 0.1669, 0.6669, 0.5227], ["Si", 0.3324, 0.9999, 0.5207], ["Si", 0.1661, 0.1667, 0.5214], ["Si", 0.334, 0.4999, 0.5217], ["Si", 0.5002, 0.8323, 0.5215], ["Si", 0.5003, 0.333, 0.5209], ["Si", 0.6674, 0.6678, 0.5213], ["Si", 0.834, 0.9999, 0.5214], ["Si", 0.6672, 0.1671, 0.5207], ["Si", 0.8336, 0.5008, 0.5223], ["Si", 0.0005, 0.8342, 0.5215], ["Si", 0.0003, 0.3344, 0.5217], ["C", 0.1667, 0.5, 0.5081], ["C", 0.3333, 0.8333, 0.5081], ["C", 0.1667, 1.0, 0.5081], ["C", 0.3333, 0.3333, 0.5081], ["C", 0.5, 0.6667, 0.5081], ["C", 0.5, 0.1667, 0.5081], ["C", 0.6667, 0.5, 0.5081], ["C", 0.8333, 0.8333, 0.5081], ["C", 0.6667, 1.0, 0.5081], ["C", 0.8333, 0.3333, 0.5081], ["C", 0.0, 0.6667, 0.5081], ["C", 0.0, 0.1667, 0.5081], ["Si", 0.1667, 0.5, 0.4685], ["Si", 0.3333, 0.8333, 0.4685], ["Si", 0.1667, 1.0, 0.4685], ["Si", 0.3333, 0.3333, 0.4685], ["Si", 0.5, 0.6667, 0.4685], ["Si", 0.5, 0.1667, 0.4685], ["Si", 0.6667, 0.5, 0.4685], ["Si", 0.8333, 0.8333, 0.4685], ["Si", 0.6667, 1.0, 0.4685], ["Si", 0.8333, 0.3333, 0.4685], ["Si", 0.0, 0.6667, 0.4685], ["Si", 0.0, 0.1667, 0.4685], ["C", 0.1667, 0.6667, 0.4553], ["C", 0.3333, 0.0, 0.4553], ["C", 0.1667, 0.1667, 0.4553], ["C", 0.3333, 0.5, 0.4553], ["C", 0.5, 0.8333, 0.4553], ["C", 0.5, 0.3333, 0.4553], ["C", 0.6667, 0.6667, 0.4553], ["C", 0.8333, 0.0, 0.4553], ["C", 0.6667, 0.1667, 0.4553], ["C", 0.8333, 0.5, 0.4553], ["C", 0.0, 0.8333, 0.4553], ["C", 0.0, 0.3333, 0.4553], ["Si", 0.1667, 0.6667, 0.4157], ["Si", 0.3333, 0.0, 0.4157], ["Si", 0.1667, 0.1667, 0.4157], ["Si", 0.3333, 0.5, 0.4157], ["Si", 0.5, 0.8333, 0.4157], ["Si", 0.5, 0.3333, 0.4157], ["Si", 0.6667, 0.6667, 0.4157], ["Si", 0.8333, 0.0, 0.4157], ["Si", 0.6667, 0.1667, 0.4157], ["Si", 0.8333, 0.5, 0.4157], ["Si", 0.0, 0.8333, 0.4157], ["Si", 0.0, 0.3333, 0.4157], ["C", 1.0, 0.5, 0.4027], ["C", 0.1667, 0.8333, 0.4027], ["C", 0.0, 0.0, 0.4027], ["C", 0.1667, 0.3333, 0.4027], ["C", 0.3333, 0.6667, 0.4027], ["C", 0.3333, 0.1667, 0.4027], ["C", 0.5, 0.5, 0.4027], ["C", 0.6667, 0.8333, 0.4027], ["C", 0.5, 1.0, 0.4027], ["C", 0.6667, 0.3333, 0.4027], ["C", 0.8333, 0.6667, 0.4027], ["C", 0.8333, 0.1667, 0.4027], ["Si", 1.0, 0.5, 0.363], ["Si", 0.1667, 0.8333, 0.363], ["Si", 0.0, 0.0, 0.363], ["Si", 0.1667, 0.3333, 0.363], ["Si", 0.3333, 0.6667, 0.363], ["Si", 0.3333, 0.1667, 0.363], ["Si", 0.5, 0.5, 0.363], ["Si", 0.6667, 0.8333, 0.363], ["Si", 0.5, 1.0, 0.363], ["Si", 0.6667, 0.3333, 0.363], ["Si", 0.8333, 0.6667, 0.363], ["Si", 0.8333, 0.1667, 0.363], ["C", 0.1667, 0.6667, 0.3498], ["C", 0.3333, 0.0, 0.3498], ["C", 0.1667, 0.1667, 0.3498], ["C", 0.3333, 0.5, 0.3498], ["C", 0.5, 0.8333, 0.3498], ["C", 0.5, 0.3333, 0.3498], ["C", 0.6667, 0.6667, 0.3498], ["C", 0.8333, 0.0, 0.3498], ["C", 0.6667, 0.1667, 0.3498], ["C", 0.8333, 0.5, 0.3498], ["C", 0.0, 0.8333, 0.3498], ["C", 0.0, 0.3333, 0.3498], ["H", 0.1667, 0.6667, 0.3274], ["H", 0.3333, 0.0, 0.3274], ["H", 0.1667, 0.1667, 0.3274], ["H", 0.3333, 0.5, 0.3274], ["H", 0.5, 0.8333, 0.3274], ["H", 0.5, 0.3333, 0.3274], ["H", 0.6667, 0.6667, 0.3274], ["H", 0.8333, 0.0, 0.3274], ["H", 0.6667, 0.1667, 0.3274], ["H", 0.8333, 0.5, 0.3274], ["H", 0.0, 0.8333, 0.3274], ["H", 0.0, 0.3333, 0.3274], ["Si", 0.0014, 0.5024, 0.9988], ["Si", 0.1667, 0.8362, 0.0106], ["Si", 0.0022, 0.9975, 0.9984], ["Si", 0.1628, 0.3345, 0.9982], ["Si", 0.3344, 0.6781, 0.9984], ["Si", 0.3329, 0.173, 0.0001], ["Si", 0.4903, 0.4998, 0.9993], ["Si", 0.6677, 0.8281, 0.9979], ["Si", 0.5017, 0.0051, 0.998], ["Si", 0.662, 0.3343, 0.9985], ["Si", 0.8373, 0.665, 0.0005], ["Si", 0.8325, 0.166, 0.9976], ["C", 0.1661, 0.6685, 0.0141], ["C", 0.3352, 0.0045, 0.013], ["C", 0.1653, 0.1682, 0.0126], ["C", 0.3276, 0.5051, 0.0126], ["C", 0.5034, 0.8389, 0.0119], ["C", 0.4983, 0.3359, 0.0133], ["C", 0.6661, 0.6631, 0.0127], ["C", 0.8344, 0.9988, 0.0115], ["C", 0.6659, 0.1688, 0.0121], ["C", 0.8324, 0.4967, 0.0129], ["C", 0.9989, 0.834, 0.015], ["C", 0.9976, 0.3339, 0.0122], ["Si", 0.1664, 0.6651, 0.0537], ["Si", 0.3352, 0.0021, 0.0535], ["Si", 0.1662, 0.1678, 0.0521], ["Si", 0.3324, 0.5011, 0.052], ["Si", 0.5016, 0.8346, 0.0518], ["Si", 0.5001, 0.3346, 0.0525], ["Si", 0.666, 0.6657, 0.0521], ["Si", 0.8335, 0.0002, 0.0515], ["Si", 0.6672, 0.167, 0.0518], ["Si", 0.8323, 0.4981, 0.0523], ["Si", 0.9984, 0.8335, 0.0542], ["Si", 0.9991, 0.3329, 0.0518], ["C", 0.1667, 0.5, 0.0658], ["C", 0.3333, 0.8333, 0.0658], ["C", 0.1667, 1.0, 0.0658], ["C", 0.3333, 0.3333, 0.0658], ["C", 0.5, 0.6667, 0.0658], ["C", 0.5, 0.1667, 0.0658], ["C", 0.6667, 0.5, 0.0658], ["C", 0.8333, 0.8333, 0.0658], ["C", 0.6667, 1.0, 0.0658], ["C", 0.8333, 0.3333, 0.0658], ["C", 0.0, 0.6667, 0.0658], ["C", 0.0, 0.1667, 0.0658], ["Si", 0.1667, 0.5, 0.1055], ["Si", 0.3333, 0.8333, 0.1055], ["Si", 0.1667, 1.0, 0.1055], ["Si", 0.3333, 0.3333, 0.1055], ["Si", 0.5, 0.6667, 0.1055], ["Si", 0.5, 0.1667, 0.1055], ["Si", 0.6667, 0.5, 0.1055], ["Si", 0.8333, 0.8333, 0.1055], ["Si", 0.6667, 1.0, 0.1055], ["Si", 0.8333, 0.3333, 0.1055], ["Si", 0.0, 0.6667, 0.1055], ["Si", 0.0, 0.1667, 0.1055], ["C", 0.1667, 0.6667, 0.1187], ["C", 0.3333, 0.0, 0.1187], ["C", 0.1667, 0.1667, 0.1187], ["C", 0.3333, 0.5, 0.1187], ["C", 0.5, 0.8333, 0.1187], ["C", 0.5, 0.3333, 0.1187], ["C", 0.6667, 0.6667, 0.1187], ["C", 0.8333, 0.0, 0.1187], ["C", 0.6667, 0.1667, 0.1187], ["C", 0.8333, 0.5, 0.1187], ["C", 0.0, 0.8333, 0.1187], ["C", 0.0, 0.3333, 0.1187], ["Si", 0.1667, 0.6667, 0.1582], ["Si", 0.3333, 0.0, 0.1582], ["Si", 0.1667, 0.1667, 0.1582], ["Si", 0.3333, 0.5, 0.1582], ["Si", 0.5, 0.8333, 0.1582], ["Si", 0.5, 0.3333, 0.1582], ["Si", 0.6667, 0.6667, 0.1582], ["Si", 0.8333, 0.0, 0.1582], ["Si", 0.6667, 0.1667, 0.1582], ["Si", 0.8333, 0.5, 0.1582], ["Si", 0.0, 0.8333, 0.1582], ["Si", 0.0, 0.3333, 0.1582], ["C", 1.0, 0.5, 0.1713], ["C", 0.1667, 0.8333, 0.1713], ["C", 0.0, 0.0, 0.1713], ["C", 0.1667, 0.3333, 0.1713], ["C", 0.3333, 0.6667, 0.1713], ["C", 0.3333, 0.1667, 0.1713], ["C", 0.5, 0.5, 0.1713], ["C", 0.6667, 0.8333, 0.1713], ["C", 0.5, 1.0, 0.1713], ["C", 0.6667, 0.3333, 0.1713], ["C", 0.8333, 0.6667, 0.1713], ["C", 0.8333, 0.1667, 0.1713], ["Si", 1.0, 0.5, 0.2109], ["Si", 0.1667, 0.8333, 0.2109], ["Si", 0.0, 0.0, 0.2109], ["Si", 0.1667, 0.3333, 0.2109], ["Si", 0.3333, 0.6667, 0.2109], ["Si", 0.3333, 0.1667, 0.2109], ["Si", 0.5, 0.5, 0.2109], ["Si", 0.6667, 0.8333, 0.2109], ["Si", 0.5, 1.0, 0.2109], ["Si", 0.6667, 0.3333, 0.2109], ["Si", 0.8333, 0.6667, 0.2109], ["Si", 0.8333, 0.1667, 0.2109], ["C", 0.1667, 0.6667, 0.2241], ["C", 0.3333, 0.0, 0.2241], ["C", 0.1667, 0.1667, 0.2241], ["C", 0.3333, 0.5, 0.2241], ["C", 0.5, 0.8333, 0.2241], ["C", 0.5, 0.3333, 0.2241], ["C", 0.6667, 0.6667, 0.2241], ["C", 0.8333, 0.0, 0.2241], ["C", 0.6667, 0.1667, 0.2241], ["C", 0.8333, 0.5, 0.2241], ["C", 0.0, 0.8333, 0.2241], ["C", 0.0, 0.3333, 0.2241], ["H", 0.1667, 0.6667, 0.2465], ["H", 0.3333, 0.0, 0.2465], ["H", 0.1667, 0.1667, 0.2465], ["H", 0.3333, 0.5, 0.2465], ["H", 0.5, 0.8333, 0.2465], ["H", 0.5, 0.3333, 0.2465], ["H", 0.6667, 0.6667, 0.2465], ["H", 0.8333, 0.0, 0.2465], ["H", 0.6667, 0.1667, 0.2465], ["H", 0.8333, 0.5, 0.2465], ["H", 0.0, 0.8333, 0.2465], ["H", 0.0, 0.3333, 0.2465], ["Ta", 0.4925, 0.2928, 0.8089], ["O", 0.4695, 0.2948, 0.7168], ["O", 0.293, 0.0217, 0.9198], ["Sr", 0.5351, 0.1385, 0.6891], ["Ta", 0.8217, 0.833, 0.6368], ["Sr", 0.002, 0.2547, 0.6455], ["Ta", 0.815, 0.6766, 0.8783], ["O", 0.174, 0.8712, 0.609], ["O", 0.4931, 0.0231, 0.9639], ["O", 0.7454, 0.2722, 0.6579], ["O", 0.2024, 0.9043, 0.7943], ["O", 0.6659, 0.0435, 0.7119], ["O", 0.683, 0.72, 0.8931], ["O", 0.2065, 0.7729, 0.8594], ["O", 0.1799, 0.0258, 0.71], ["O", 0.1696, 0.3103, 0.8911], ["Ta", 0.6564, 0.1343, 0.6287], ["Sr", 0.4224, 0.433, 0.8719], ["O", 0.023, 0.5246, 0.9652], ["O", 0.3229, 0.7048, 0.9654], ["O", 0.2334, 0.5523, 0.8239], ["Sr", 0.1468, 0.1474, 0.9333], ["O", 0.8688, 0.673, 0.9676], ["Sr", 0.3525, 0.5522, 0.7793], ["O", 0.4944, 0.8585, 0.8323], ["Sr", 0.8482, 0.36, 0.9352], ["Ta", 0.1974, 0.0573, 0.6364], ["O", 0.5676, 0.9868, 0.6548], ["Sr", 0.8223, 0.5141, 0.6395], ["O", 0.8178, 0.1504, 0.6081], ["Ta", 0.7398, 0.8392, 0.7601], ["O", 0.5532, 0.812, 0.7636], ["O", 0.4939, 0.3241, 0.9113], ["O", 0.3321, 0.0394, 0.657], ["Sr", 0.4653, 0.9659, 0.784], ["O", 0.9862, 0.2208, 0.7035], ["Ta", 0.8129, 0.0131, 0.7043], ["O", 0.0456, 0.781, 0.7364], ["O", 0.695, 0.5116, 0.8574], ["Ta", 0.3265, 0.1404, 0.7361], ["O", 0.9121, 0.639, 0.6899], ["O", 0.8629, 0.066, 0.8934], ["Sr", 0.7514, 0.9263, 0.8448], ["O", 0.0522, 0.3675, 0.7647], ["Ta", 0.1152, 0.7486, 0.7698], ["Sr", 0.1758, 0.9576, 0.8425], ["Sr", 0.3745, 0.4666, 0.6363], ["O", 0.1563, 0.3269, 0.9643], ["O", 0.0248, 0.8806, 0.6584], ["Sr", 0.671, 0.5918, 0.9403], ["O", 0.0019, 0.0042, 0.6105], ["O", 0.647, 0.3331, 0.9637], ["O", 0.1987, 0.2089, 0.6551], ["O", 0.9019, 0.3577, 0.8819], ["Sr", 0.6662, 0.9697, 0.9327], ["O", 0.3536, 0.6567, 0.6095], ["O", 0.6137, 0.1503, 0.9141], ["O", 0.3989, 0.2047, 0.8425], ["O", 0.4923, 0.0053, 0.6051], ["Ta", 0.3277, 0.7052, 0.8497], ["O", 0.0185, 0.9738, 0.9656], ["Ta", 0.1183, 0.3151, 0.7342], ["O", 0.6752, 0.3149, 0.8129], ["Sr", 0.1002, 0.7753, 0.9443], ["Sr", 0.3005, 0.5282, 0.9363], ["O", 0.6555, 0.3013, 0.6082], ["O", 0.7179, 0.655, 0.7582], ["O", 0.3989, 0.0097, 0.7365], ["Sr", 0.7756, 0.6304, 0.8073], ["O", 0.3767, 0.6334, 0.8807], ["O", 0.8391, 0.9863, 0.6646], ["O", 0.9483, 0.188, 0.8387], ["Sr", 0.9659, 0.3896, 0.8091], ["Sr", 0.3216, 0.8167, 0.6384], ["O", 0.4103, 0.1815, 0.7774], ["O", 0.9694, 0.6013, 0.7904], ["O", 0.2668, 0.7164, 0.7632], ["O", 0.2745, 0.491, 0.7244], ["O", 0.905, 0.6414, 0.9078], ["Ta", 0.9818, 0.2404, 0.8764], ["O", 0.5426, 0.499, 0.6063], ["O", 0.6975, 0.8092, 0.7142], ["O", 0.8484, 0.7064, 0.609], ["Ta", 0.0792, 0.8175, 0.6945], ["O", 0.6632, 0.8069, 0.9645], ["O", 0.1672, 0.3376, 0.608], ["Ta", 0.467, 0.1617, 0.9358], ["O", 0.7035, 0.6755, 0.6583], ["O", 0.9952, 0.4943, 0.6114], ["Sr", 0.6827, 0.5769, 0.7091], ["O", 0.2153, 0.2298, 0.7515], ["O", 0.3247, 0.1714, 0.6067], ["Sr", 0.4186, 0.7854, 0.7184], ["O", 0.4652, 0.4931, 0.9659], ["O", 0.8261, 0.1635, 0.9637], ["O", 0.5003, 0.4698, 0.8078], ["O", 0.9174, 0.8188, 0.8511], ["O", 0.2242, 0.7771, 0.6883], ["O", 0.342, 0.1743, 0.9661], ["Sr", 0.6369, 0.2684, 0.8717], ["O", 0.6931, 0.8425, 0.6096], ["O", 0.8887, 0.018, 0.7428], ["O", 0.7946, 0.8678, 0.7978]]}, "structure_after_r2scan": {"lattice_angstrom": [[9.228, 5.328, 0.0], [-9.228, 5.328, 0.0], [0.0, 0.0, 47.748]], "sites_fractional": [["Si", 0.0013, 0.4995, 0.5775], ["Si", 0.1677, 0.8385, 0.575], ["Si", 0.0016, 0.001, 0.5748], ["Si", 0.1673, 0.3336, 0.5744], ["Si", 0.3368, 0.6608, 0.5757], ["Si", 0.3333, 0.1678, 0.5726], ["Si", 0.5081, 0.4987, 0.5737], ["Si", 0.6684, 0.8327, 0.5741], ["Si", 0.4959, 0.9981, 0.5709], ["Si", 0.6628, 0.3279, 0.5737], ["Si", 0.8356, 0.6722, 0.5738], ["Si", 0.8333, 0.165, 0.5724], ["C", 0.1687, 0.6677, 0.5634], ["C", 0.3316, 0.0006, 0.5596], ["C", 0.1651, 0.1659, 0.5609], ["C", 0.3367, 0.4975, 0.561], ["C", 0.501, 0.8314, 0.5613], ["C", 0.5006, 0.3304, 0.5599], ["C", 0.6696, 0.6694, 0.5604], ["C", 0.835, 0.9995, 0.5612], ["C", 0.6672, 0.1648, 0.5598], ["C", 0.8328, 0.5004, 0.563], ["C", 0.0016, 0.8356, 0.5609], ["C", 0.9994, 0.3338, 0.5615], ["Si", 0.1668, 0.6666, 0.5226], ["Si", 0.3323, 0.9998, 0.5207], ["Si", 0.1659, 0.1662, 0.5213], ["Si", 0.3338, 0.4994, 0.5217], ["Si", 0.5, 0.832, 0.5214], ["Si", 0.4999, 0.3326, 0.5209], ["Si", 0.6671, 0.6674, 0.5211], ["Si", 0.834, 0.9997, 0.5212], ["Si", 0.667, 0.1667, 0.5206], ["Si", 0.8334, 0.5002, 0.5221], ["Si", 0.0005, 0.834, 0.5214], ["Si", 0.0, 0.3339, 0.5217], ["C", 0.1667, 0.5, 0.5081], ["C", 0.3333, 0.8333, 0.5081], ["C", 0.1667, 1.0, 0.5081], ["C", 0.3333, 0.3333, 0.5081], ["C", 0.5, 0.6667, 0.5081], ["C", 0.5, 0.1667, 0.5081], ["C", 0.6667, 0.5, 0.5081], ["C", 0.8333, 0.8333, 0.5081], ["C", 0.6667, 1.0, 0.5081], ["C", 0.8333, 0.3333, 0.5081], ["C", 0.0, 0.6667, 0.5081], ["C", 0.0, 0.1667, 0.5081], ["Si", 0.1667, 0.5, 0.4685], ["Si", 0.3333, 0.8333, 0.4685], ["Si", 0.1667, 1.0, 0.4685], ["Si", 0.3333, 0.3333, 0.4685], ["Si", 0.5, 0.6667, 0.4685], ["Si", 0.5, 0.1667, 0.4685], ["Si", 0.6667, 0.5, 0.4685], ["Si", 0.8333, 0.8333, 0.4685], ["Si", 0.6667, 1.0, 0.4685], ["Si", 0.8333, 0.3333, 0.4685], ["Si", 0.0, 0.6667, 0.4685], ["Si", 0.0, 0.1667, 0.4685], ["C", 0.1667, 0.6667, 0.4553], ["C", 0.3333, 0.0, 0.4553], ["C", 0.1667, 0.1667, 0.4553], ["C", 0.3333, 0.5, 0.4553], ["C", 0.5, 0.8333, 0.4553], ["C", 0.5, 0.3333, 0.4553], ["C", 0.6667, 0.6667, 0.4553], ["C", 0.8333, 0.0, 0.4553], ["C", 0.6667, 0.1667, 0.4553], ["C", 0.8333, 0.5, 0.4553], ["C", 0.0, 0.8333, 0.4553], ["C", 0.0, 0.3333, 0.4553], ["Si", 0.1667, 0.6667, 0.4157], ["Si", 0.3333, 0.0, 0.4157], ["Si", 0.1667, 0.1667, 0.4157], ["Si", 0.3333, 0.5, 0.4157], ["Si", 0.5, 0.8333, 0.4157], ["Si", 0.5, 0.3333, 0.4157], ["Si", 0.6667, 0.6667, 0.4157], ["Si", 0.8333, 0.0, 0.4157], ["Si", 0.6667, 0.1667, 0.4157], ["Si", 0.8333, 0.5, 0.4157], ["Si", 0.0, 0.8333, 0.4157], ["Si", 0.0, 0.3333, 0.4157], ["C", 1.0, 0.5, 0.4027], ["C", 0.1667, 0.8333, 0.4027], ["C", 0.0, 0.0, 0.4027], ["C", 0.1667, 0.3333, 0.4027], ["C", 0.3333, 0.6667, 0.4027], ["C", 0.3333, 0.1667, 0.4027], ["C", 0.5, 0.5, 0.4027], ["C", 0.6667, 0.8333, 0.4027], ["C", 0.5, 1.0, 0.4027], ["C", 0.6667, 0.3333, 0.4027], ["C", 0.8333, 0.6667, 0.4027], ["C", 0.8333, 0.1667, 0.4027], ["Si", 1.0, 0.5, 0.363], ["Si", 0.1667, 0.8333, 0.363], ["Si", 0.0, 0.0, 0.363], ["Si", 0.1667, 0.3333, 0.363], ["Si", 0.3333, 0.6667, 0.363], ["Si", 0.3333, 0.1667, 0.363], ["Si", 0.5, 0.5, 0.363], ["Si", 0.6667, 0.8333, 0.363], ["Si", 0.5, 1.0, 0.363], ["Si", 0.6667, 0.3333, 0.363], ["Si", 0.8333, 0.6667, 0.363], ["Si", 0.8333, 0.1667, 0.363], ["C", 0.1667, 0.6667, 0.3498], ["C", 0.3333, 0.0, 0.3498], ["C", 0.1667, 0.1667, 0.3498], ["C", 0.3333, 0.5, 0.3498], ["C", 0.5, 0.8333, 0.3498], ["C", 0.5, 0.3333, 0.3498], ["C", 0.6667, 0.6667, 0.3498], ["C", 0.8333, 0.0, 0.3498], ["C", 0.6667, 0.1667, 0.3498], ["C", 0.8333, 0.5, 0.3498], ["C", 0.0, 0.8333, 0.3498], ["C", 0.0, 0.3333, 0.3498], ["H", 0.1667, 0.6667, 0.3274], ["H", 0.3333, 0.0, 0.3274], ["H", 0.1667, 0.1667, 0.3274], ["H", 0.3333, 0.5, 0.3274], ["H", 0.5, 0.8333, 0.3274], ["H", 0.5, 0.3333, 0.3274], ["H", 0.6667, 0.6667, 0.3274], ["H", 0.8333, 0.0, 0.3274], ["H", 0.6667, 0.1667, 0.3274], ["H", 0.8333, 0.5, 0.3274], ["H", 0.0, 0.8333, 0.3274], ["H", 0.0, 0.3333, 0.3274], ["Si", 0.001, 0.5008, 0.999], ["Si", 0.1664, 0.8351, 0.0106], ["Si", 0.001, 0.9959, 0.9986], ["Si", 0.1625, 0.3326, 0.9985], ["Si", 0.334, 0.6771, 0.9989], ["Si", 0.3326, 0.1711, 0.0008], ["Si", 0.4907, 0.4983, 0.9993], ["Si", 0.6667, 0.8263, 0.9983], ["Si", 0.5012, 0.0032, 0.9988], ["Si", 0.6613, 0.3325, 0.9987], ["Si", 0.8355, 0.6628, 0.0005], ["Si", 0.8327, 0.1661, 0.998], ["C", 0.1655, 0.6673, 0.0141], ["C", 0.3347, 0.0031, 0.0133], ["C", 0.1647, 0.1665, 0.0126], ["C", 0.3278, 0.5037, 0.0124], ["C", 0.5033, 0.8374, 0.0121], ["C", 0.4981, 0.3349, 0.0132], ["C", 0.6656, 0.6619, 0.0127], ["C", 0.8335, 0.9979, 0.0113], ["C", 0.6659, 0.1678, 0.0122], ["C", 0.8318, 0.4955, 0.0127], ["C", 0.9981, 0.8322, 0.0147], ["C", 0.998, 0.3329, 0.0123], ["Si", 0.1661, 0.6651, 0.0539], ["Si", 0.3349, 0.0016, 0.0538], ["Si", 0.1659, 0.1674, 0.0522], ["Si", 0.3324, 0.5009, 0.052], ["Si", 0.5017, 0.8343, 0.0519], ["Si", 0.5, 0.3345, 0.0525], ["Si", 0.6659, 0.6651, 0.0522], ["Si", 0.8334, 0.0001, 0.0515], ["Si", 0.6673, 0.1669, 0.0519], ["Si", 0.832, 0.4976, 0.0523], ["Si", 0.9984, 0.8331, 0.0541], ["Si", 0.999, 0.3327, 0.052], ["C", 0.1667, 0.5, 0.0658], ["C", 0.3333, 0.8333, 0.0658], ["C", 0.1667, 1.0, 0.0658], ["C", 0.3333, 0.3333, 0.0658], ["C", 0.5, 0.6667, 0.0658], ["C", 0.5, 0.1667, 0.0658], ["C", 0.6667, 0.5, 0.0658], ["C", 0.8333, 0.8333, 0.0658], ["C", 0.6667, 1.0, 0.0658], ["C", 0.8333, 0.3333, 0.0658], ["C", 0.0, 0.6667, 0.0658], ["C", 0.0, 0.1667, 0.0658], ["Si", 0.1667, 0.5, 0.1055], ["Si", 0.3333, 0.8333, 0.1055], ["Si", 0.1667, 1.0, 0.1055], ["Si", 0.3333, 0.3333, 0.1055], ["Si", 0.5, 0.6667, 0.1055], ["Si", 0.5, 0.1667, 0.1055], ["Si", 0.6667, 0.5, 0.1055], ["Si", 0.8333, 0.8333, 0.1055], ["Si", 0.6667, 1.0, 0.1055], ["Si", 0.8333, 0.3333, 0.1055], ["Si", 0.0, 0.6667, 0.1055], ["Si", 0.0, 0.1667, 0.1055], ["C", 0.1667, 0.6667, 0.1187], ["C", 0.3333, 0.0, 0.1187], ["C", 0.1667, 0.1667, 0.1187], ["C", 0.3333, 0.5, 0.1187], ["C", 0.5, 0.8333, 0.1187], ["C", 0.5, 0.3333, 0.1187], ["C", 0.6667, 0.6667, 0.1187], ["C", 0.8333, 0.0, 0.1187], ["C", 0.6667, 0.1667, 0.1187], ["C", 0.8333, 0.5, 0.1187], ["C", 0.0, 0.8333, 0.1187], ["C", 0.0, 0.3333, 0.1187], ["Si", 0.1667, 0.6667, 0.1582], ["Si", 0.3333, 0.0, 0.1582], ["Si", 0.1667, 0.1667, 0.1582], ["Si", 0.3333, 0.5, 0.1582], ["Si", 0.5, 0.8333, 0.1582], ["Si", 0.5, 0.3333, 0.1582], ["Si", 0.6667, 0.6667, 0.1582], ["Si", 0.8333, 0.0, 0.1582], ["Si", 0.6667, 0.1667, 0.1582], ["Si", 0.8333, 0.5, 0.1582], ["Si", 0.0, 0.8333, 0.1582], ["Si", 0.0, 0.3333, 0.1582], ["C", 1.0, 0.5, 0.1713], ["C", 0.1667, 0.8333, 0.1713], ["C", 0.0, 0.0, 0.1713], ["C", 0.1667, 0.3333, 0.1713], ["C", 0.3333, 0.6667, 0.1713], ["C", 0.3333, 0.1667, 0.1713], ["C", 0.5, 0.5, 0.1713], ["C", 0.6667, 0.8333, 0.1713], ["C", 0.5, 1.0, 0.1713], ["C", 0.6667, 0.3333, 0.1713], ["C", 0.8333, 0.6667, 0.1713], ["C", 0.8333, 0.1667, 0.1713], ["Si", 1.0, 0.5, 0.2109], ["Si", 0.1667, 0.8333, 0.2109], ["Si", 0.0, 0.0, 0.2109], ["Si", 0.1667, 0.3333, 0.2109], ["Si", 0.3333, 0.6667, 0.2109], ["Si", 0.3333, 0.1667, 0.2109], ["Si", 0.5, 0.5, 0.2109], ["Si", 0.6667, 0.8333, 0.2109], ["Si", 0.5, 1.0, 0.2109], ["Si", 0.6667, 0.3333, 0.2109], ["Si", 0.8333, 0.6667, 0.2109], ["Si", 0.8333, 0.1667, 0.2109], ["C", 0.1667, 0.6667, 0.2241], ["C", 0.3333, 0.0, 0.2241], ["C", 0.1667, 0.1667, 0.2241], ["C", 0.3333, 0.5, 0.2241], ["C", 0.5, 0.8333, 0.2241], ["C", 0.5, 0.3333, 0.2241], ["C", 0.6667, 0.6667, 0.2241], ["C", 0.8333, 0.0, 0.2241], ["C", 0.6667, 0.1667, 0.2241], ["C", 0.8333, 0.5, 0.2241], ["C", 0.0, 0.8333, 0.2241], ["C", 0.0, 0.3333, 0.2241], ["H", 0.1667, 0.6667, 0.2465], ["H", 0.3333, 0.0, 0.2465], ["H", 0.1667, 0.1667, 0.2465], ["H", 0.3333, 0.5, 0.2465], ["H", 0.5, 0.8333, 0.2465], ["H", 0.5, 0.3333, 0.2465], ["H", 0.6667, 0.6667, 0.2465], ["H", 0.8333, 0.0, 0.2465], ["H", 0.6667, 0.1667, 0.2465], ["H", 0.8333, 0.5, 0.2465], ["H", 0.0, 0.8333, 0.2465], ["H", 0.0, 0.3333, 0.2465], ["Ta", 0.4875, 0.2635, 0.8092], ["O", 0.4641, 0.2751, 0.7181], ["O", 0.2951, 0.0161, 0.9203], ["Sr", 0.5347, 0.1276, 0.6892], ["Ta", 0.8164, 0.8234, 0.6353], ["Sr", 0.9982, 0.2436, 0.6449], ["Ta", 0.808, 0.6323, 0.8754], ["O", 0.1726, 0.8689, 0.6088], ["O", 0.4933, 0.0204, 0.9645], ["O", 0.7386, 0.268, 0.6581], ["O", 0.1887, 0.8673, 0.7952], ["O", 0.6634, 0.032, 0.7124], ["O", 0.6588, 0.6607, 0.8861], ["O", 0.1824, 0.7342, 0.8585], ["O", 0.1724, 0.011, 0.7106], ["O", 0.1522, 0.2585, 0.8868], ["Ta", 0.6533, 0.1322, 0.6281], ["Sr", 0.4145, 0.4041, 0.8725], ["O", 0.0232, 0.5224, 0.9653], ["O", 0.3233, 0.7048, 0.9657], ["O", 0.2176, 0.5143, 0.8232], ["Sr", 0.1515, 0.1453, 0.9346], ["O", 0.8638, 0.6684, 0.9673], ["Sr", 0.3499, 0.5277, 0.7787], ["O", 0.4729, 0.8187, 0.8328], ["Sr", 0.8478, 0.3627, 0.9349], ["Ta", 0.1949, 0.0484, 0.6358], ["O", 0.5676, 0.983, 0.6545], ["Sr", 0.8204, 0.5086, 0.6386], ["O", 0.8146, 0.1467, 0.6082], ["Ta", 0.7324, 0.8167, 0.759], ["O", 0.5472, 0.7921, 0.7637], ["O", 0.4915, 0.3168, 0.9119], ["O", 0.3237, 0.0275, 0.6583], ["Sr", 0.4557, 0.9406, 0.7845], ["O", 0.9804, 0.2037, 0.703], ["Ta", 0.807, 0.9973, 0.7039], ["O", 0.0504, 0.7671, 0.7365], ["O", 0.7073, 0.4665, 0.8536], ["Ta", 0.3193, 0.1206, 0.7367], ["O", 0.9078, 0.631, 0.691], ["O", 0.834, 0.0252, 0.8912], ["Sr", 0.7304, 0.8819, 0.845], ["O", 0.0556, 0.3566, 0.7623], ["Ta", 0.1083, 0.7181, 0.7693], ["Sr", 0.1649, 0.9314, 0.8428], ["Sr", 0.3689, 0.4613, 0.6357], ["O", 0.1563, 0.3244, 0.9645], ["O", 0.0218, 0.8672, 0.658], ["Sr", 0.6703, 0.5955, 0.9393], ["O", 0.9981, 0.9981, 0.6107], ["O", 0.6452, 0.3284, 0.9638], ["O", 0.1923, 0.1971, 0.6551], ["O", 0.8962, 0.3255, 0.8823], ["Sr", 0.6667, 0.9724, 0.9353], ["O", 0.3515, 0.652, 0.6093], ["O", 0.6141, 0.1461, 0.9151], ["O", 0.3927, 0.1787, 0.8427], ["O", 0.4892, 0.0025, 0.6051], ["Ta", 0.3038, 0.6657, 0.8494], ["O", 0.0148, 0.9706, 0.9656], ["Ta", 0.1209, 0.3028, 0.7319], ["O", 0.6555, 0.2521, 0.8106], ["Sr", 0.0962, 0.7702, 0.9459], ["Sr", 0.2989, 0.5274, 0.9375], ["O", 0.6536, 0.2991, 0.6081], ["O", 0.7102, 0.6326, 0.7563], ["O", 0.3936, 0.9912, 0.7373], ["Sr", 0.7735, 0.6081, 0.8048], ["O", 0.3509, 0.5966, 0.881], ["O", 0.8338, 0.973, 0.6647], ["O", 0.9197, 0.1481, 0.8373], ["Sr", 0.9497, 0.35, 0.8062], ["Sr", 0.3202, 0.8105, 0.6375], ["O", 0.3866, 0.1501, 0.7791], ["O", 0.957, 0.5648, 0.7881], ["O", 0.2639, 0.6917, 0.7632], ["O", 0.2768, 0.4777, 0.7216], ["O", 0.8959, 0.6186, 0.9077], ["Ta", 0.9628, 0.1993, 0.8748], ["O", 0.539, 0.4968, 0.6064], ["O", 0.6842, 0.7919, 0.7137], ["O", 0.8463, 0.7009, 0.6085], ["Ta", 0.0775, 0.8064, 0.6935], ["O", 0.6611, 0.8025, 0.9647], ["O", 0.1632, 0.3321, 0.608], ["Ta", 0.4676, 0.1585, 0.9369], ["O", 0.7006, 0.6664, 0.6576], ["O", 0.9949, 0.4922, 0.6114], ["Sr", 0.6696, 0.5594, 0.7066], ["O", 0.2163, 0.2213, 0.7514], ["O", 0.3242, 0.1678, 0.607], ["Sr", 0.4136, 0.7711, 0.718], ["O", 0.4676, 0.491, 0.9657], ["O", 0.8284, 0.1671, 0.9639], ["O", 0.5047, 0.4455, 0.8073], ["O", 0.9055, 0.7826, 0.8494], ["O", 0.2166, 0.7571, 0.6872], ["O", 0.3416, 0.1704, 0.9666], ["Sr", 0.6295, 0.2249, 0.8702], ["O", 0.6894, 0.8371, 0.6094], ["O", 0.8844, 0.9941, 0.742], ["O", 0.7836, 0.8396, 0.797]]}, "definitions": "The barrier for holes is the channel's valence edge less the insulator's, and that for electrons is the insulator's conduction edge less the channel's. By our own rule, the glass's valence edge passes over one filled level for every 20 anions, which in oxides usually puts it 0.2 to 0.7 eV under the highest, and with nitrogen can put it further. Its conduction edge passes over up to as many empty levels that are spread over fewer than ten atoms.", "run_times": ["r²SCAN and HSE06 on the channel's crystal (8 atoms): 8 s on 16 vCPUs (Intel Xeon).", "melt, quench and vibrations of the glass with PET-MAD, 6 runs (104 atoms): 2,223 to 2,954 s each on 4 vCPUs (AMD EPYC).", "r²SCAN relaxation of the glass in the DFT code, 6 runs (104 atoms): 167 to 684 s each on 16 vCPUs (AMD EPYC).", "levels of the glass in the DFT code, once with HSE06 and twice with dielectric-dependent PBE0, 6 runs (104 atoms): 292 to 450 s each on 16 vCPUs (AMD EPYC).", "melt and quench of the insulator on the channel with PET-MAD, 10 runs (271 atoms): 1,277 to 4,691 s each on 16 vCPUs (AMD EPYC).", "r²SCAN relaxation of the stack in the DFT code, 10 runs (367 atoms): 240 to 507 s each on 16 vCPUs (AMD EPYC)."]}